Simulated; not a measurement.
{"material": "amorphous SiO₂/largely crystalline HfO₂ with an oxide layer of 50% Gd and 50% Ho", "family": "dipole layers between amorphous silica and largely crystalline hafnia", "design": {"dopant": "Ho", "codopant": "Gd", "share": 50}, "added_cations_1e14_per_cm2": {"Gd": 3.63, "Ho": 3.63}, "method": "Learned potentials made this structure. NEP89 quenched the two films, and PET-MAD relaxed them, and then, with every mass set to 25 u, melted the middle of the stack at 5000 K, held it at 3200 K for 4.5 ps, cooled it to 1400 K in 9 ps and then to 100 K, and relaxed it. r²SCAN in VASP at 420 eV (PAW, Γ point, dipole correction) then relaxed it for up to 12 steps, towards 0.12 eV/Å. Atoms tagged 0 stayed where the potentials put them, and those tagged 2 moved as one body. A threshold shift is the vacuum step of a blank, which is the same stack with a layer of HfO₂, less this stack's. The learned potential is poor for open 4f shells, so it melted Y in place of Gd, and only the DFT relaxation tells the two apart. There Gd is trivalent, with its 4f electrons held in the core, so their levels are left out of the gap. The learned potential is poor for open 4f shells, so it melted Y in place of Ho, and only the DFT relaxation tells the two apart. There Ho is trivalent, with its 4f electrons held in the core, so their levels are left out of the gap. Our DFT code has no PAW file of Eu, Gd or Yb with 4f in the core, so VASP calculated these cells. The undoped ones are our DFT code's.", "check_against_measurements": "This method missed its check: for six elements, differences between mean shifts were 0.32 V off, where 0.25 was allowed and predicting no change gives 0.44. That supports a large change's direction, and not its size. The other quantities are unchecked. Measured with Gd alone, in other stacks: about −0.35 V from a cap of unknown dose, though +0.11 V without the gate's silicon overlayer (Caraveo-Frescas et al., Applied Physics Letters, 2012). No measured shift was compared for Ho.", "limits": "There is no silicon channel, gate metal or fixed charge, and the layer was put at the interface by hand. The potentials have no explicit long-range electrostatics. PET-MAD's energies favour large dipoles more than r²SCAN's do, so it probably exaggerates differences between layers. The slab's free faces can set its gap. The melt's height is fixed by an assumed volume for each oxide, which the added thickness mostly repeats.", "note": "This is one small glass. Its step scatters from glass to glass by 0.6 to 1.2 V, depending on the layer, so only the mean of many is a prediction. A state's shares are of its weight inside VASP's PAW spheres, and another division would give other shares.", "caution": "Some of these results are doubtful; see the notes after them.", "zero_of_the_shifts": "The blank only adds HfO₂ to HfO₂, which should shift nothing, yet its vacuum step lies 0.26 ± 0.05 V from that of the stack with no layer, for an unknown cause. So the zero of these shifts is unsure by about that much, and those from the blank were mostly more negative than the measured ones.", "threshold_shift_of_all_cells_V": {"mean": -0.358, "standard_error": 0.07, "cells": 127, "mean_from_the_stack_with_no_layer": -0.099}, "r2SCAN": {"vacuum_step_hafnia_less_silica_eV": -1.743, "slab_gap_eV": 3.88, "highest_filled_state_shares": {"O": 0.93, "Si": 0.0, "Hf": 0.01, "Ho": 0.03, "Gd": 0.04}, "lowest_empty_state_shares": {"O": 0.14, "Si": 0.0, "Hf": 0.86, "Ho": 0.0, "Gd": 0.0}, "threshold_shift_V": 0.727, "largest_force_left_eV_per_angstrom": 0.16, "dopants": {"Gd": {"effective_coordination_number": 5.02, "oxygen_bond_angstrom": 2.262, "share_of_its_oxygens_on_Si": 0.45, "share_of_its_oxygens_on_Hf": 0.55}, "Ho": {"effective_coordination_number": 5.15, "oxygen_bond_angstrom": 2.226, "share_of_its_oxygens_on_Si": 0.44, "share_of_its_oxygens_on_Hf": 0.5}}, "Si_O_Si_bridges": 40, "oxygens_on_one_Si": 16, "O_O_bonds": 0}, "structure_from_the_learned_potentials": {"cell_angstrom": [10.5, 10.5, 29.0], "elements": "O Si O O O Si Si Si Si O O Si O O O O Si O O O O O O Si O Si O O O O O Si O O O O Si O O Si O O Si O Si Si O O O Si Si Si Si O Si Si O Si O O O Si Si O O O O O O O O O O Hf O O O Hf Hf Hf O O O Hf O O O O Hf Hf Hf Hf O Hf Hf O O O O O Hf Hf O O O Hf Hf Hf O O O O O O O Hf O O O O O O O Hf O O Hf Hf Hf O O Hf O O O O Hf O O O O O O Hf O O Ho Gd Gd O O Gd Ho Ho O O Gd O O O Ho O O O", "tags": "10011101111111000001100011010111011110101011100001010001110100000111000122221112212121111111212211222121222122221112111221121212211122112211221211111111111111111111", "positions_angstrom": [[6.642, 0.852, 11.064], [4.524, 10.298, 5.736], [1.972, 4.996, 6.282], [3.053, 0.169, 9.378], [7.026, 5.941, 9.872], [5.276, 5.932, 14.67], [3.104, 3.962, 6.853], [0.116, 5.068, 16.31], [4.317, 3.406, 11.836], [10.436, 2.291, 13.116], [1.464, 4.146, 16.445], [1.549, 7.747, 11.744], [3.386, 2.587, 10.739], [4.366, 2.782, 13.284], [4.598, 0.019, 7.374], [3.506, 0.895, 5.073], [0.924, 6.164, 6.748], [7.426, 4.479, 6.13], [9.435, 8.549, 8.446], [0.773, 3.63, 10.981], [3.894, 5.255, 15.014], [1.912, 10.171, 6.678], [0.801, 6.593, 8.317], [9.848, 1.529, 6.081], [2.23, 1.696, 16.445], [4.238, 6.349, 11.799], [3.828, 8.836, 5.512], [0.936, 8.316, 10.302], [4.62, 3.964, 6.185], [9.78, 0.573, 15.112], [5.616, 3.845, 10.946], [10.396, 7.583, 9.298], [3.237, 8.404, 8.031], [1.087, 6.189, 11.718], [3.204, 7.582, 11.692], [8.084, 1.742, 17.077], [2.962, 0.982, 10.768], [7.57, 10.186, 7.33], [8.582, 4.41, 11.23], [2.565, 8.672, 6.556], [6.109, 9.007, 12.16], [9.697, 3.078, 6.487], [0.274, 2.212, 11.48], [4.108, 0.279, 11.693], [5.539, 10.116, 11.21], [2.15, 1.126, 5.956], [9.974, 0.565, 7.394], [9.91, 5.659, 6.364], [6.497, 2.114, 6.717], [5.757, 4.963, 9.744], [7.138, 0.727, 6.146], [8.263, 0.738, 11.074], [8.919, 4.444, 6.835], [8.658, 4.427, 8.454], [4.135, 9.626, 8.659], [8.474, 5.229, 9.88], [5.297, 9.394, 9.727], [9.216, 1.419, 13.78], [6.092, 4.233, 8.332], [1.406, 1.041, 11.264], [2.488, 2.455, 6.852], [8.942, 10.105, 8.212], [6.124, 3.7, 6.788], [1.508, 7.546, 6.074], [8.492, 1.073, 5.301], [9.335, 1.918, 10.798], [8.598, 10.348, 9.771], [9.5, 6.492, 10.07], [3.309, 4.565, 8.318], [6.03, 0.002, 5.2], [0.724, 1.404, 5.224], [4.599, 6.08, 10.196], [3.622, 2.713, 22.109], [5.372, 3.83, 22.39], [0.126, 5.24, 21.908], [5.366, 5.201, 23.859], [1.745, 6.697, 19.826], [7.137, 10.375, 19.823], [7.081, 5.456, 19.684], [7.125, 1.247, 23.5], [7.123, 10.49, 21.918], [8.911, 9.245, 20.224], [1.871, 10.451, 23.872], [7.342, 3.443, 15.888], [7.12, 7.964, 22.101], [5.358, 6.549, 19.803], [1.851, 9.702, 20.107], [10.462, 9.544, 18.046], [0.794, 0.363, 16.511], [3.8, 10.488, 19.717], [0.167, 5.49, 19.908], [1.876, 3.066, 18.197], [3.611, 5.241, 21.908], [8.956, 2.884, 18.57], [8.876, 3.829, 22.393], [8.869, 5.204, 23.86], [7.192, 9.466, 17.979], [7.092, 3.834, 18.257], [8.878, 10.451, 23.87], [5.373, 10.452, 23.873], [5.37, 9.082, 22.4], [3.583, 5.57, 19.668], [3.619, 10.489, 21.916], [8.775, 4.006, 20.287], [0.125, 2.714, 22.111], [3.616, 6.492, 23.494], [1.873, 3.831, 22.397], [10.446, 0.053, 19.794], [0.124, 10.491, 21.912], [0.119, 7.965, 22.104], [5.376, 2.394, 23.919], [1.865, 7.644, 23.923], [3.631, 4.146, 18.12], [8.864, 7.209, 13.334], [0.37, 1.539, 18.356], [3.624, 1.244, 23.5], [5.43, 2.78, 16.446], [9.186, 4.2, 16.493], [5.71, 1.167, 19.357], [1.875, 2.394, 23.927], [5.37, 7.641, 23.922], [8.715, 1.266, 19.783], [8.752, 8.598, 15.879], [7.118, 6.494, 23.489], [1.48, 9.133, 16.02], [7.115, 5.24, 21.904], [5.17, 2.882, 18.504], [8.871, 9.082, 22.396], [0.125, 1.243, 23.5], [3.743, 9.4, 18.104], [8.954, 6.505, 19.821], [7.885, 10.379, 16.254], [7.127, 2.715, 22.106], [8.866, 7.644, 23.921], [8.067, 2.389, 14.351], [1.94, 4.071, 20.204], [1.868, 9.082, 22.397], [3.618, 7.965, 22.11], [5.438, 9.311, 20.304], [7.151, 6.536, 17.955], [1.869, 5.202, 23.87], [8.874, 2.394, 23.927], [0.128, 6.473, 17.27], [0.118, 6.496, 23.493], [8.679, 0.334, 12.651], [0.098, 4.067, 18.526], [5.348, 7.764, 17.717], [3.566, 3.206, 15.252], [0.0, 7.884, 14.696], [0.121, 5.645, 14.785], [5.335, 4.037, 20.199], [7.013, 8.261, 13.876], [9.792, 5.382, 12.656], [2.142, 4.92, 10.072], [5.315, 6.43, 13.021], [1.095, 8.572, 13.001], [1.948, 8.091, 18.035], [6.583, 10.149, 14.979], [5.617, 7.32, 15.448], [3.52, 6.69, 17.949], [8.865, 7.793, 18.035], [3.462, 4.868, 11.983], [6.561, 4.937, 14.863], [3.298, 1.781, 19.016]]}, "structure_after_r2SCAN": {"cell_angstrom": [10.5, 10.5, 29.0], "elements": "O Si O O O Si Si Si Si O O Si O O O O Si O O O O O O Si O Si O O O O O Si O O O O Si O O Si O O Si O Si Si O O O Si Si Si Si O Si Si O Si O O O Si Si O O O O O O O O O O Hf O O O Hf Hf Hf O O O Hf O O O O Hf Hf Hf Hf O Hf Hf O O O O O Hf Hf O O O Hf Hf Hf O O O O O O O Hf O O O O O O O Hf O O Hf Hf Hf O O Hf O O O O Hf O O O O O O Hf O O Ho Gd Gd O O Gd Ho Ho O O Gd O O O Ho O O O", "tags": "10011101111111000001100011010111011110101011100001010001110100000111000122221112212121111111212211222121222122221112111221121212211122112211221211111111111111111111", "positions_angstrom": [[6.685, 0.906, 11.018], [4.524, 10.298, 5.736], [1.972, 4.996, 6.282], [3.06, 0.185, 9.355], [7.053, 6.015, 9.794], [5.342, 5.926, 14.576], [3.104, 3.962, 6.853], [0.214, 4.896, 16.119], [4.375, 3.46, 11.766], [10.496, 2.288, 13.06], [1.579, 4.002, 16.26], [1.631, 7.832, 11.666], [3.434, 2.641, 10.674], [4.446, 2.81, 13.192], [4.598, 0.019, 7.374], [3.506, 0.895, 5.073], [0.924, 6.164, 6.748], [7.426, 4.479, 6.13], [9.435, 8.549, 8.446], [0.792, 3.7, 10.99], [3.919, 5.324, 14.897], [1.912, 10.171, 6.678], [0.801, 6.593, 8.317], [9.848, 1.529, 6.081], [2.346, 1.574, 16.292], [4.29, 6.405, 11.729], [3.828, 8.836, 5.512], [0.963, 8.364, 10.242], [4.62, 3.964, 6.185], [9.895, 0.508, 14.99], [5.668, 3.925, 10.904], [10.406, 7.592, 9.29], [3.237, 8.404, 8.031], [1.193, 6.264, 11.666], [3.286, 7.661, 11.627], [8.17, 1.614, 16.907], [3.017, 1.032, 10.721], [7.57, 10.186, 7.33], [8.539, 4.406, 11.191], [2.565, 8.672, 6.556], [6.175, 9.039, 12.09], [9.697, 3.078, 6.487], [0.319, 2.242, 11.43], [4.163, 0.325, 11.635], [5.594, 10.157, 11.163], [2.15, 1.126, 5.956], [9.974, 0.565, 7.394], [9.91, 5.659, 6.364], [6.497, 2.114, 6.717], [5.785, 5.028, 9.694], [7.138, 0.727, 6.146], [8.305, 0.777, 11.028], [8.919, 4.444, 6.835], [8.658, 4.427, 8.454], [4.135, 9.626, 8.659], [8.472, 5.25, 9.858], [5.321, 9.417, 9.7], [9.295, 1.376, 13.697], [6.092, 4.233, 8.332], [1.466, 1.104, 11.214], [2.488, 2.455, 6.852], [8.942, 10.105, 8.212], [6.124, 3.7, 6.788], [1.508, 7.546, 6.074], [8.492, 1.073, 5.301], [9.388, 1.951, 10.731], [8.627, 10.353, 9.763], [9.549, 6.472, 10.081], [3.309, 4.565, 8.318], [6.03, 0.002, 5.2], [0.724, 1.404, 5.224], [4.623, 6.139, 10.123], [3.786, 2.537, 21.855], [5.536, 3.654, 22.136], [0.289, 5.064, 21.654], [5.529, 5.025, 23.605], [1.91, 6.489, 19.603], [7.296, 10.223, 19.599], [7.25, 5.294, 19.457], [7.289, 1.071, 23.246], [7.287, 10.314, 21.664], [9.063, 9.078, 19.994], [2.035, 10.274, 23.618], [7.404, 3.358, 15.756], [7.284, 7.788, 21.847], [5.526, 6.357, 19.605], [2.01, 9.526, 19.855], [10.583, 9.409, 17.821], [0.94, 0.232, 16.323], [3.973, 10.335, 19.492], [0.323, 5.317, 19.675], [2.008, 2.898, 18.005], [3.774, 5.065, 21.655], [9.097, 2.722, 18.353], [9.04, 3.652, 22.139], [9.033, 5.027, 23.606], [7.35, 9.292, 17.792], [7.223, 3.685, 18.06], [9.042, 10.275, 23.616], [5.537, 10.275, 23.619], [5.534, 8.905, 22.146], [3.747, 5.394, 19.441], [3.783, 10.313, 21.662], [8.927, 3.836, 20.057], [0.289, 2.538, 21.857], [3.78, 6.316, 23.24], [2.037, 3.655, 22.143], [10.588, -0.113, 19.562], [0.288, 10.315, 21.658], [0.282, 7.789, 21.85], [5.54, 2.218, 23.666], [2.029, 7.468, 23.67], [3.762, 3.973, 17.888], [9.057, 7.135, 13.15], [0.516, 1.385, 18.175], [3.788, 1.068, 23.246], [5.549, 2.645, 16.298], [9.292, 4.04, 16.335], [5.85, 0.984, 19.136], [2.039, 2.217, 23.673], [5.534, 7.465, 23.668], [8.864, 1.091, 19.551], [8.912, 8.483, 15.7], [7.281, 6.318, 23.235], [1.669, 9.038, 15.842], [7.279, 5.064, 21.65], [5.293, 2.704, 18.32], [9.034, 8.906, 22.142], [0.288, 1.066, 23.246], [3.937, 9.259, 17.891], [9.126, 6.332, 19.597], [8.051, 10.25, 16.105], [7.29, 2.539, 21.852], [9.03, 7.468, 23.667], [8.128, 2.335, 14.23], [2.089, 3.886, 19.982], [2.032, 8.906, 22.143], [3.782, 7.788, 21.856], [5.604, 9.134, 20.062], [7.322, 6.388, 17.765], [2.033, 5.026, 23.617], [9.038, 2.218, 23.673], [0.242, 6.321, 17.044], [0.282, 6.32, 23.24], [8.766, 0.313, 12.559], [0.241, 3.898, 18.311], [5.532, 7.642, 17.606], [3.656, 3.219, 15.175], [0.178, 7.72, 14.559], [0.2, 5.44, 14.586], [5.477, 3.861, 19.979], [7.182, 8.166, 13.72], [9.926, 5.3, 12.485], [2.186, 4.95, 10.055], [5.394, 6.44, 12.934], [1.192, 8.682, 12.912], [2.128, 7.954, 17.822], [6.784, 10.087, 14.805], [5.761, 7.28, 15.367], [3.726, 6.533, 17.767], [9.017, 7.646, 17.838], [3.511, 4.919, 11.92], [6.569, 4.856, 14.781], [3.447, 1.624, 18.816]]}, "notes_on_the_results": {"known_limit": "Where our DFT code holds a lanthanide's 4f shell in the core, it uses pslibrary's PAW files with an added f projector. That projector was set by agreement with VASP, so a repeat in VASP isn't wholly independent. "}, "run_times": ["melt and quench of 2 cells with the learned potential PET-MAD, 64 runs (164 atoms): 2,110 to 5,670 s each on 4 vCPUs (AMD EPYC, Intel Xeon).", "r²SCAN relaxation in VASP, 128 runs (164 atoms): 1,532 to 10,243 s each on 16 vCPUs (AMD EPYC, Intel Xeon).", "HSE06 single point in VASP, 4 runs (164 atoms): 1,679 to 2,540 s each on 16 vCPUs (AMD EPYC, Intel Xeon)."]}